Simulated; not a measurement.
{"formula": "YbPtGa", "space_group": "Pnma", "property": "relaxed structure and formation energy", "method": {"name": "r²SCAN", "program": "dft", "known_error": "On alloys and other crystals with few anions or none in our tests, it missed measured formation enthalpies by 0.05 eV per atom and volumes by 1.5% on average. Its competing phases and elements may have used any of our builds. Put on one zero, their energies agreed within 0.13 meV per atom in nine of ten, but about one magnetic run in fifty ended in another state."}, "notes": ["A learned potential took the relaxation's first steps, and DFT finished it. No distortion of lower symmetry was looked for, except any that an order of spins or orbitals brings, so the crystal may be unstable against one.", "The values with spin–orbit coupling rest on a further run, with no atom moved. All the others leave it out.", "The hull is built from a list of measured and predicted phases of these elements, in the same method. Most of those were relaxed by a learned potential and then loosely by DFT, which in a few left the potential's cell as it was.", "In our tests the cohesive energies of 22 transition metals missed by 0.4 eV per atom on average, and a compound carries its elements' errors in proportion.", "The states at the Fermi level are averaged over about 0.1 eV.", "The formation energy is relative to fcc Yb, fcc Pt and α-Ga.", "r²SCAN binds trivalent Yb too weakly, by about 0.6 eV for each Yb atom beyond its usual error, and divalent YbCl₂ by 0.4, in our tests against measurement. It also puts Yb's filled 4f levels too high, which narrows the gap of a compound of divalent Yb or closes it."], "caution": "Some of these results are doubtful; see the notes after them.", "values": {"formation_energy_eV_per_atom": -1.109, "energy_above_hull_meV_per_atom": 0, "cohesive_energy_eV_per_atom": 4.62, "band_gap_eV": 0.0, "states_at_fermi_level_per_eV_per_atom": 0.95, "unenhanced_sommerfeld_coefficient_mJ_per_K2_per_mol_of_atoms": 2.24, "density_g_per_cm3": 12.61, "volume_Å3_per_atom": 19.22, "magnetic_order": "none", "formation_energy_with_spin_orbit_eV_per_atom": -1.119, "band_gap_with_spin_orbit_eV": 0.0, "states_at_fermi_level_with_spin_orbit_per_eV_per_atom": 1.62, "dimensions_of_bonding": 3, "is_polar": false, "nearest_neighbours_Å": {"Pt–Ga": 2.59, "Yb–Pt": 2.91}, "neighbours": {"Yb": "5 Pt (1 at 2.91, 2 at 3.02 and 2 at 3.08 Å), 6 Ga (3 at 3.09, 1 at 3.16 and 2 at 3.23 Å) and 4 Yb (2 at 3.57 and 2 at 3.66 Å) [1 more Pt at 3.55 Å]", "Pt": "4 Ga (1 at 2.59, 2 at 2.60 and 1 at 2.66 Å) and 5 Yb (1 at 2.91, 2 at 3.02 and 2 at 3.08 Å)", "Ga": "4 Pt (1 at 2.59, 2 at 2.60 and 1 at 2.66 Å) and 6 Yb (3 at 3.09, 1 at 3.16 and 2 at 3.23 Å)"}, "shortest_distances_of_other_pairs_Å": {"Ga–Ga": 3.35}, "lowest_mixture_of_other_formulas": [{"formula": "Yb2Pt2Ga", "space_group": "C2/c", "share_of_atoms": 0.556, "formation_energy_eV_per_atom": -1.156, "structure_is_by_analogy": true}, {"formula": "YbPtGa2", "space_group": "Cmcm", "share_of_atoms": 0.444, "formation_energy_eV_per_atom": -0.918, "structure_is_by_analogy": true}], "energy_above_that_mixture_meV_per_atom": -59}, "structure": {"cell": {"a": 6.918, "b": 4.364, "c": 7.638}, "sites": [["Yb", "4c", 0.0166, 0.25, 0.1914], ["Pt", "4c", 0.2818, 0.25, 0.8953], ["Ga", "4c", 0.1652, 0.25, 0.5734]], "relaxed_in": "r²SCAN", "before_relaxation": {"source": "a calculated one from the Materials Project", "space_group": "Pnma", "cell": {"a": 7.081, "b": 4.321, "c": 7.709}, "sites": [["Yb", "4c", 0.0168, 0.25, 0.1882], ["Pt", "4c", 0.2876, 0.25, 0.8942], ["Ga", "4c", 0.162, 0.25, 0.5753]]}}, "notes_on_the_results": {"notes": ["Learned potentials relaxed some other structures of this formula and put them higher, and DFT didn't calculate them, so one may still be lower. The nearest is in space group P-62m, and is estimated to lie about 50 meV per atom higher.", "The relaxed crystal is itself among the listed phases, one from the Materials Project, and the Materials Project or the COD lists a sample in its space group.", "No lower state came from starting with parallel or opposed spins.", "Spin–orbit coupling's change in the states at the Fermi level is so large that it may come from a sharp peak in the density of states, and is then unreliable."]}, "run_times": {"relaxation_and_ground_state": ["r²SCAN single point, 7 runs (12 atoms): from 16 s (144 k-points, light settings) to 42 s (144 k-points, spin-polarised, light settings) on 4 vCPUs (AMD EPYC), summing to 3.7 min.", "r²SCAN single point, 4 runs: from 11 s (12 atoms, 144 k-points, spin-polarised, light settings) to 29 s (24 atoms, 72 k-points, spin-polarised, light settings) on 16 vCPUs (AMD EPYC), summing to 82 s.", "r²SCAN relaxation (12 atoms, 160 k-points, 7 steps): 14 s on 16 vCPUs (AMD EPYC).", "r²SCAN single point with band energies (12 atoms, 192 k-points, bands at 198 k-points): 20 s on 16 vCPUs (AMD EPYC).", "r²SCAN single point with density of states (12 atoms, 108 k-points, 864-point k-mesh for the density of states): 14 s on 16 vCPUs (AMD EPYC).", "r²SCAN+SOC single point with density of states (12 atoms, 108 k-points, 864-point k-mesh for the density of states): 54 s on 16 vCPUs (AMD EPYC).", "Together these used 64 vCPU-minutes."]}}